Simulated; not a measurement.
{"formula": "NbWMo2", "space_group": "F-43m", "property": "orbital make-up of the electronic states", "method": {"name": "r²SCAN, with Löwdin's projections of the states", "program": "our DFT code", "known_error": "In our tests on 61 crystals, our DFT code and VASP agreed within 0.05 eV on a centre and 1 point on a share nine times in ten, but another choice of orbitals often changes a share by 10 to 60% of itself, and typically moves a centre by 0.1 eV, or by 0.3 for an early metal's d and 0.7 for a metal's p."}, "notes": ["Our DFT code projects the states on free atoms' orbitals, made orthogonal by Löwdin's method, and our own script averages over energy, so counts and shares are approximate.", "A shell's centre is the mean energy of the middle 80% of its filled states, over all its element's atoms, and its marks are the means around their 10% and 90% points. Its count includes its share of the bonds, so a formally empty shell has one too.", "Energies are from the Fermi level, and states are counted down to −17 eV. A shell may have gaps between its marks, so its centre is a mean and needn't be a level. Weight in a distant band can pull a mark far out, and the centre too.", "Densities of states are of both spins, and are converged to about 5%, except beside narrow peaks and in dips. Those at the Fermi level are averaged over about 0.1 eV, so beside a steep edge they take in its tail.", "The rest of the states lies in shells that aren't named, such as most elements' outer s, or in no orbital, as between the atoms. Most metals' empty p shells aren't projected on, so their neighbours' counts and shares take in part of that weight.", "These states are calculated without spin–orbit coupling, which would split W 5d."], "values": {"filled_shells": {"Nb 4d": {"electrons_per_atom": 4.2, "centre_eV": -2.48, "lower_mark_eV": -4.5, "upper_mark_eV": -0.8}, "W 5d": {"electrons_per_atom": 4.9, "centre_eV": -2.49, "lower_mark_eV": -4.3, "upper_mark_eV": -0.9}, "Mo 4d": {"electrons_per_atom": 5.2, "centre_eV": -2.57, "lower_mark_eV": -4.4, "upper_mark_eV": -0.9}}, "states_at_the_fermi_level_per_eV_per_atom": 0.47, "mean_states_per_eV_per_atom_in_ranges_from_the_fermi_level": {"−1.5 to 0 eV": 1.0, "−0.3 to 0 eV": 0.49, "0 to 0.3 eV": 0.4, "0 to 1.5 eV": 0.63}, "shares_at_the_fermi_level_percent": {"Mo 4d": 46, "W 5d": 21, "Nb 4d": 15, "the rest": 18}, "states_at_the_fermi_level_per_eV_per_atom_of_its_element": {"Nb 4d": 0.28, "W 5d": 0.41, "Mo 4d": 0.44}}, "structure": {"cell": {"a": 6.375}, "sites": [["Nb", "4a", 0, 0, 0], ["W", "4c", 0.25, 0.25, 0.25], ["Mo", "4b", 0.5, 0.5, 0.5], ["Mo", "4d", 0.75, 0.75, 0.75]], "relaxed_in": "r²SCAN", "starting_structure": "a calculated one from the Open Quantum Materials Database"}, "ground_state": {"method": "r²SCAN", "program": "our DFT code", "energy_above_hull_meV_per_atom": 41, "magnetic_order": "none"}, "notes_on_the_results": {"notes": ["Within 1.5 eV of the Fermi level the density of states, per eV and atom and averaged over about 0.1 eV, is highest (1.74) at −1.35 eV. Within 1.5 eV of the Fermi level it is lowest (0.34) at +0.25 eV.", "The remaining notes are on the crystal's structure and ground state.", "The crystal lies 41 meV per atom above another structure of this formula, one from OQMD in space group Fm-3m."]}, "run_times": {"this_property": ["Our DFT code, r²SCAN single point with density of states (4 atoms, 10×10×10 k-mesh, 18×18×18 k-mesh for the density of states): 35 s on 4 vCPUs (Intel Xeon)."]}}